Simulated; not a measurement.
{"formula": "BiSbO4", "space_group": "C2/c", "property": "point defect", "of": {"defect": "N on O's site", "site": ["O", "8f", 0.1879, 0.4599, 0.6828]}, "method": {"name": "r²SCAN supercell at one k-point, searched from several starting structures in PBEsol, corrected for its size, and set against HSE06's band edges", "program": "VASP 6.6.1, with our DFT code for the band edges and the permittivity, and pydefect 0.10.1 for the correction", "known_error": "Twenty-four acceptors' levels were 0.26 eV from measured ones on average, and mostly too deep; formation energies were 0.5 eV off for Schottky and Frenkel pairs, nearly all in halides, and a like calculation of neutral oxygen vacancies was 0.8 eV off."}, "notes": ["Charges from +1 to −1 were calculated, in a supercell of 60 atoms whose images lie 9.5 Å apart. There, at one mean-value k-point, away from Γ, VASP relaxed twelve defect structures with PBEsol, and then, with r²SCAN, the best at each charge that the defect held. A relaxation stops, often at its first step in the second functional, once it is predicted to gain under 4 meV more in the first or 8 meV in the second, and that gain is counted. One that runs out of steps may have up to 50 meV left. The size correction (after Kumagai and Oba) uses a static permittivity of 15 to 25 by axis. Of two sites it is on the one that is lowest at a charge of −1, by 0.16 eV in PBEsol. Its other charges were started only there, and on another site its levels may differ.", "N₂ and O₂ are taken as no richer than at 1000 K and 1 bar, and all else is at 0 K.", "Each charge's spin was chosen at a k-point that splits degenerate levels, and in PBEsol unless another came close there, so a higher one may be the true one. Only the nearest neighbours are listed, so longer bonds may be left out. In such a compound of Bi, HSE06's gap may be too wide as well as too narrow, and the levels' depths err with it. The edges' error also passes into the formation energies of charged states, and of those with a shallow or localised carrier.", "The remaining notes are on the crystal's structure and ground state.", "With spin–orbit coupling a gap in r²SCAN is usually too narrow, so it needn't be nearer the real one than the gap without."], "values": {"host_band_gap_eV": 4.29, "stable_charges": [1, 0, -1], "transition_levels": [{"charges": "+1/0", "above_valence_band_eV": 1.25, "below_conduction_band_eV": 3.05}, {"charges": "0/-1", "above_valence_band_eV": 2.08, "below_conduction_band_eV": 2.21}], "formation_energy_with_fermi_level_at_valence_band_top_eV": {"+1": 2.04, "0": 3.29, "-1": 5.37}, "formation_energy_with_fermi_level_in_mid_gap_eV": 3.22, "growth_for_these_energies": {"favours_the_defect": "most", "chemical_potentials_from_elements_at_0_K_eV": {"N": -1.03, "O": -2.23}, "in_equilibrium_with": ["elemental Bi", "N₂ gas at 1000 K and 1 bar", "solid Sb₂O₃ from the Materials Project"]}, "unpaired_electrons": {"+1": 2, "0": 1, "-1": 0}, "capture_of_a_carrier": {"charge_before": 0, "captures": "electron", "zero_phonon_line_eV": 2.22, "relaxation_energy_eV": 1.11, "mean_phonon_energy_meV": 46, "huang_rhys_factor": 24.2, "classical_barrier_to_nonradiative_capture_eV": 0.28, "emission_peak_if_radiative_eV": 1.11, "emission_width_at_300_K_eV": 0.63}}, "structure": {"cell": {"a": 12.056, "b": 4.917, "c": 5.507, "beta": 104.96}, "sites": [["Bi", "4e", 0, 0.2379, 0.25], ["Sb", "4c", 0.25, 0.25, 0], ["O", "8f", 0.0963, 0.0921, 0.9614], ["O", "8f", 0.1879, 0.4599, 0.6828]], "relaxed_in": "r²SCAN", "starting_structure": "a measured one from the Crystallography Open Database"}, "ground_state": {"method": "r²SCAN", "program": "our DFT code", "energy_above_hull_meV_per_atom": 0, "magnetic_order": "none"}, "notes_on_the_results": {"notes": ["Aligned by the mean electrostatic potential, HSE06's valence-band top lies 0.77 eV below r²SCAN's, and its conduction-band bottom 0.23 eV above r²SCAN's, whose gap is 3.29 eV with the supercell's settings. These values leave out spin–orbit coupling, which narrows the ground state's gap by 0.19 eV. Unless it is said below, a deep level stays put while those edges move, so its depth changes by that edge's shift.", "At a charge of −1, it has 2 Sb at 2.02 Å, where O had 2 Sb at 2.00 Å. At a charge of 0, with one unpaired electron and 77% of the atoms' spin on one N, it has 2 Sb at 2.09 Å, where O had 2 Sb at 2.00 Å. At a charge of +1, with two unpaired electrons and 76% of the atoms' spin on one N, it has 2 Sb at 2.14 Å, where O had 2 Sb at 2.00 Å.", "At a charge of 0 the defect can capture an electron from the conduction-band bottom, which frees 2.22 eV. The atoms then move, by 4.2 amu^½ Å in mass-weighted distance, and give 1.11 eV to phonons, so the emission peaks at 1.11 eV. Of that relaxation, 0.34 eV is the correction for the cell's size, mostly for the ions' polarisation beyond it. The motion and its forces are only those within the cell. By the forces that set off that motion, the phonons' mean energy is 46 meV, and so the Huang–Rhys factor is 24. That makes the band 0.53 eV wide at half its height in the cold, and 0.63 eV at 300 K. The two states' parabolas cross 0.28 eV up, which is the classical barrier to capture without light. Any error in HSE06's gap passes into these energies. Stiff modes rule the phonons' mean energy, so the Huang–Rhys factor is a lower bound. In our tests in GaN, this method's emission peaks were 0.15 to 0.9 eV too low.", "The remaining notes are on the crystal's structure and ground state.", "Without spin–orbit coupling, a wide gap in r²SCAN of an oxide of Bi is typically within about 10% of the measured edge of absorption."]}, "run_times": {"this_property": ["Our DFT code, r²SCAN single point (12 atoms, 60 k-points): 7 s on 4 vCPUs (AMD EPYC).", "Our DFT code, HSE06 single point with band energies (12 atoms, 48 k-points, bands at 1 k-point): 37 s on 16 vCPUs (AMD EPYC).", "Our DFT code, r²SCAN single point with band energies (12 atoms, 120 k-points, bands at 4 k-points): 11 s on 4 vCPUs (AMD EPYC).", "Our DFT code, r²SCAN DFPT Γ-point phonons, permittivity and Born charges with their ground state (12 atoms, 60 k-points, further k-points of its own for the field's response): 15 s on 16 vCPUs (AMD EPYC).", "pydefect, finite-size charge corrections, 13 runs: 2 to 3 s each on 4 vCPUs (AMD EPYC), summing to 30 s.", "Its runs, timed or not, include those on the perfect crystal, and any on an element, but not those behind its hull of competing phases."]}}